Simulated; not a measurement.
{"formula": "NaF", "space_group": "Fm-3m", "property": "a first look at the phonon spectrum and its stability", "method": {"name": "harmonic phonons in a learned potential, starting from the crystal as relaxed in r²SCAN", "program": "the learned potential PET-OMAD", "settings": {"potential": "PET-OMAD"}, "run_in": "PET-OMAD", "by_quantity": ["standard entropy: PET-OMAD, harmonic, on a structure that the potential relaxed and DFT didn't, at 298 K", "heat capacity: PET-OMAD, harmonic, at constant volume, on a structure that the potential relaxed and DFT didn't, at 298 K", "highest phonon at Γ without LO–TO splitting: PET-OMAD, harmonic, on a structure that the potential relaxed and DFT didn't"], "in_general": "The potential, and not DFT, relaxes the crystal. Force constants come from moving each atom in a supercell. A potential has no electric fields or spins, so the LO–TO splitting is missing. In PET-MAD, 14 of 217 non-magnetic crystals known at room temperature have imaginary modes, and nine in ten of the stable ones' entropies lie within 8% of measured ones (CRC Handbook; Robie and Hemingway, 1995). The potential gives the forces, and no DFT is run. Our own scripts relax the crystal, and find the force constants and frequencies at the calculated wavevectors. phonopy interpolates, and the scripts sum over its modes."}, "notes": ["Dispersion: every mode's frequency in cm⁻¹ along three lines from Γ, in the reciprocal axes of the conventional cell, up to the wave that doubles the primitive cell. A point with * is interpolated."], "structure": {"cell": {"a": 4.594}, "sites": [["Na", "4a", 0, 0, 0], ["F", "4b", 0.5, 0.5, 0.5]], "relaxed_in": "r²SCAN", "starting_structure": "a measured one from the Crystallography Open Database"}, "values": {"has_no_imaginary_phonon_by_a_learned_potential": true, "lowest_optical_phonon_at_Γ_(negative_if_imaginary)_by_a_learned_potential_in_cm⁻¹": 237, "highest_phonon_at_Γ_without_the_LO_shift_by_a_learned_potential_in_cm⁻¹": 237, "lowest_phonon_among_the_waves_that_double_the_cell_(negative_if_imaginary)_by_a_learned_potential_in_cm⁻¹": 139, "most_imaginary_phonon_(negative_or_0_if_there_is_none)_by_a_learned_potential_in_cm⁻¹": 0, "top_of_the_phonon_spectrum_by_a_learned_potential_in_cm⁻¹": 377, "mean_phonon_frequency_by_a_learned_potential_in_cm⁻¹": 216, "ratio_of_the_lowest_phonon_gap's_upper_edge_to_its_lower_(1_if_there_is_no_gap)_by_a_learned_potential": 1, "zero-point_energy_by_a_learned_potential_in_meV_per_atom": 40.1, "vibrational_entropy_at_298_K_by_a_learned_potential_in_J/(K·mol_of_atoms)": 26.3, "harmonic_heat_capacity_at_298_K_by_a_learned_potential_in_J/(K·mol_of_atoms)": 22.7}, "notes_on_the_results": {"notes": ["Harmonic phonons in the learned potential PET-OMAD, which learned PBEsol, from moving each atom in a supercell at least 16 Å across. The potential itself relaxed the crystal, to 12.53 Å³ per atom, and every value here is for that structure, which DFT didn't relax. The potential has no electric fields, so a polar insulator's LO–TO splitting is missing, and the top of its spectrum may be too low.", "Stability: no mode is imaginary at the wavevectors that were calculated, and the interpolation finds none between them, though it can miss a weak instability to a uniform strain.", "At Γ the optical modes are at 237 (×3) cm⁻¹. The whole spectrum's top is 377 cm⁻¹.", "On the zone's boundary, where a wave doubles the cell, the lowest mode at each point is 139 cm⁻¹ at X and 172 cm⁻¹ at L. The softest has 62% of its kinetic energy on Na and 38% on F, and moves the atoms mostly across the wavevector. Na moves furthest.", "The spectrum has no gap wider than 6 cm⁻¹.", "The mean frequency is 216 cm⁻¹. By element it is 204 for Na and 228 for F. At 298 K the root-mean-square displacement along one axis is 0.107 Å for Na and 0.106 Å for F.", "The zero-point energy is 40.1 meV per atom, and the vibrational free energy, with it, is 3 meV per atom at 298 K, −108 at 600 K and −313 at 1000 K. At 298 K the entropy is 26.3 and the heat capacity at constant volume 22.7 J/(K·mol of atoms), which is 91% of 3R. These leave out anharmonicity, thermal expansion and any part of the electrons or spins.", "Along (ζ, 0, 0), ζ = 0: 0 (×3), 237 (×3); ζ = 1/4*: 64 (×2), 100, 244 (×2), 323; ζ = 1/2: 100 (×2), 190, 245 (×2), 335; ζ = 3/4*: 129 (×2), 243, 249 (×2), 286; ζ = 1: 139 (×2), 244, 253 (×2), 276.", "Along (ζ, ζ, 0), ζ = 0: as above; ζ = 1/4: 80, 93, 133, 224, 242, 370; ζ = 1/2: 161, 169, 197, 224, 254, 312; ζ = 3/4: 154, 207, 223, 234, 259, 268; ζ = 1: 139 (×2), 244, 253 (×2), 276.", "Along (ζ, ζ, ζ), ζ = 0: as above; ζ = 1/8*: 59 (×2), 84, 237 (×2), 324; ζ = 1/4*: 108 (×2), 155, 228 (×2), 377; ζ = 3/8*: 148 (×2), 211 (×2), 237, 335; ζ = 1/2: 172 (×2), 195 (×2), 288, 298."]}, "run_times": {"this_calculation": ["The learned potential PET-OMAD, relaxation, and finite-displacement phonons in a supercell (256 atoms, 12 displacements): 14 s on 4 vCPUs (AMD EPYC).", "phonopy, phonon spectrum and thermal properties from given force constants (2 atoms): 2 s on 4 vCPUs (AMD EPYC).", "phonopy, phonon dispersion from given force constants (2 atoms): 2 s on 4 vCPUs (AMD EPYC).", "Together these used 72 vCPU-seconds."]}}